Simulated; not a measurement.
{"formula": "Cs3AtCl2", "space_group": "P-3m1", "property": "relaxed structure and formation energy", "method": {"name": "r²SCAN+rVV10", "program": "our DFT code", "known_error": "On compounds with a large volume per atom in our tests, it missed measured formation enthalpies by 0.06 eV per atom and volumes by 1.7% on average."}, "notes": ["A learned potential took the relaxation's first steps, and DFT finished it. No distortion of lower symmetry was looked for, except any that an order of spins or orbitals brings, so the crystal may be unstable against one.", "The values with spin–orbit coupling rest on a further run, with no atom moved. All the others leave it out. In our tests on six compounds, our DFT code and VASP differed by 0.01 eV per atom on average in the coupling's effect on the formation energy.", "The hull is built from a list of measured and predicted phases of these elements, in the same method. Most of those were relaxed by a learned potential and then loosely by DFT, which in a few left the potential's cell as it was.", "A label such as Cs1 counts that element's sites, in the structure's order.", "The formation energy is relative to bcc Cs, solid At₂ (a calculated form, as the solid has never been made) and Cl₂ molecules.", "Our list of phases has no other structure of this formula, so none was compared.", "Nearly all the compounds of At from which the hull is built are copies of like elements' compounds, so a missing competing phase is likelier than usual.", "Spin–orbit coupling, left out unless a result names it, is strong in At. In our r²SCAN tests it raised four astatides' formation energies by 0.2 eV per At atom, lowered KAtF₄'s by as much, and narrowed the astatides' gaps by up to 0.9 eV.", "Astatine has no stable isotope, so this crystal is radioactive.", "The gap in r²SCAN+rVV10 is typically 20 to 30% too narrow, by our tests.", "With spin–orbit coupling a gap in r²SCAN+rVV10 is usually too narrow, so it needn't be nearer the real one than the gap without."], "structure": {"cell": {"a": 5.099, "c": 12.467}, "sites": [["Cs", "1a", 0, 0, 0], ["Cs", "2d", "1/3", "2/3", 0.2999], ["At", "1b", 0, 0, 0.5], ["Cl", "2d", "1/3", "2/3", 0.8503]], "relaxed_in": "r²SCAN+rVV10", "before_relaxation": {"source": "a guess, made by putting other elements into another crystal's structure, with its cell estimated from like compounds, by learned potentials and a fit to DFT's volumes", "space_group": "P-3m1", "cell": {"a": 5.117, "c": 12.688}, "sites": [["Cs", "1a", 0, 0, 0], ["Cs", "2d", "1/3", "2/3", 0.2935], ["At", "1b", 0, 0, 0.5], ["Cl", "2d", "1/3", "2/3", 0.8543]]}}, "values": {"formation_energy_eV_per_atom": -2.048, "energy_above_hull_meV_per_atom": 51, "band_gap_eV": 3.78, "gap_is_direct": true, "least_direct_gap_eV": 3.78, "density_g_per_cm3": 4.02, "volume_Å3_per_atom": 46.78, "magnetic_order": "none", "formation_energy_with_spin_orbit_eV_per_atom": -2.011, "band_gap_with_spin_orbit_eV": 2.99, "least_direct_gap_with_spin_orbit_eV": 2.99, "dimensions_of_bonding": 3, "is_polar": false, "nearest_neighbours_Å": {"Cs–Cl": 3.49, "Cs–At": 3.86}, "neighbours": {"Cs1": "6 Cl at 3.49 Å [CsCl₆ octahedron, angles 86 to 94°]", "Cs2": "3 Cl at 3.49 Å and 3 At at 3.86 Å [CsCl₃At₃ octahedron, angles 83 to 94°]", "At": "6 Cs at 3.86 Å", "Cl": "6 Cs at 3.49 Å"}, "lowest_mixture_of_other_formulas": [{"formula": "CsCl", "space_group": "Pm-3m", "share_of_atoms": 0.667, "formation_energy_eV_per_atom": -2.341, "structure_is_from": "the Materials Project"}, {"formula": "CsAt", "space_group": "Pm-3m", "share_of_atoms": 0.333, "formation_energy_eV_per_atom": -1.614, "structure_is_by_analogy": true}], "energy_above_that_mixture_meV_per_atom": 51}, "notes_on_the_results": {"notes": ["The relaxed crystal is itself among the listed phases, one built by analogy with a form of Cs₃ICl₂.", "No moments survive from a start with parallel spins.", "The band gap is direct, at Γ."]}, "run_times": {"relaxation_and_ground_state": ["The learned potential PET-MAD, first guess at the structure, which DFT may not use (6 atoms): 10 s on 4 vCPUs (AMD EPYC).", "Our DFT code, r²SCAN+rVV10 single point, 2 runs (6 atoms): 27 s (36 k-points) and 55 s (50 k-points, spin-polarised) on 4 vCPUs (Intel Xeon).", "Our DFT code, r²SCAN+rVV10 relaxation (6 atoms, 50 k-points, 17 steps): 4.5 min on 4 vCPUs (Intel Xeon).", "Our DFT code, r²SCAN+rVV10 relaxation (6 atoms, 144 k-points, 2 steps): 14 s on 16 vCPUs (Intel Xeon).", "Our DFT code, r²SCAN+rVV10 single point with band energies, 2 runs (6 atoms, 50 k-points): 19 s (bands at 3 k-points) and 34 s (bands at 51 k-points) on 4 vCPUs (Intel Xeon).", "Our DFT code, r²SCAN+rVV10+SOC single point with band energies (6 atoms, 36 k-points, bands at 7 k-points): 75 s on 4 vCPUs (Intel Xeon).", "Our DFT code, r²SCAN+rVV10+SOC single point with band energies (6 atoms, 36 k-points, with a search for the band edges over many further k-points): 74 s on 16 vCPUs (Intel Xeon).", "Together these used 56 vCPU-minutes."]}}